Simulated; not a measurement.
{"formula": "C12H14ClN3", "space_group": "P-1", "property": "electric field gradients and quadrupole couplings", "method": {"name": "r²SCAN+rVV10", "program": "dft", "known_error": "In our tests on 74 crystals, 83 quadrupole couplings of various elements lay typically 10% from the measured ones, and within 25% four times in five, though small ones can be far off."}, "notes": ["The gradients are for atoms at rest. Vzz is the tensor's principal value of largest size. A coupling is the size of eQVzz/h, for the isotope's tabulated quadrupole moment Q (Stone, IAEA, INDC(NDS)-0833, 2021). A site's number counts its element's sites in the structure's order.", "Our tests had no ²H, and no ¹⁴N in a molecule. Where water or a CH₃, NH₃ or NH₄ group turns, a measured coupling is an average, and can be far smaller."], "caution": "Some of these results are doubtful; see the notes after them.", "structure": {"cell": {"a": 6.193, "b": 8.099, "c": 11.578, "alpha": 76.26, "beta": 79.25, "gamma": 88.85}, "sites": [["C", "2i", 0.0168, 0.4884, 0.2674], ["C", "2i", 0.0841, 0.4878, 0.1447], ["C", "2i", 0.1162, 0.9677, 0.1222], ["C", "2i", 0.1465, 0.8975, 0.3393], ["C", "2i", 0.1487, 0.4089, 0.3496], ["C", "2i", 0.2732, 0.4068, 0.1058], ["C", "2i", 0.3235, 0.8835, 0.4161], ["C", "2i", 0.341, 0.3312, 0.3109], ["C", "2i", 0.3999, 0.3283, 0.1898], ["C", "2i", 0.4232, 0.8085, 0.1901], ["C", "2i", 0.4591, 0.2743, 0.7236], ["C", "2i", 0.4703, 0.7318, 0.406], ["H", "2i", 0.0145, 0.4477, 0.9193], ["H", "2i", 0.0428, 0.0993, 0.8599], ["H", "2i", 0.0238, 0.7932, 0.3756], ["H", "2i", 0.0611, 1.0176, 0.3363], ["H", "2i", 0.0889, 0.102, 0.1209], ["H", "2i", 0.1019, 0.4132, 0.444], ["H", "2i", 0.2074, 0.9571, 0.0344], ["H", "2i", 0.244, 0.8742, 0.5101], ["H", "2i", 0.323, 0.4057, 0.0111], ["H", "2i", 0.3866, 0.6126, 0.4597], ["H", "2i", 0.3816, 0.2582, 0.5572], ["H", "2i", 0.4246, 1.0002, 0.3858], ["H", "2i", 0.4483, 0.2769, 0.373], ["H", "2i", 0.4787, 0.8041, 0.0963], ["N", "2i", 0.1709, 0.4334, 0.6852], ["N", "2i", 0.2414, 0.8936, 0.2146], ["N", "2i", 0.28, 0.3549, 0.7658], ["Cl", "2i", 0.3598, 0.7726, 0.8567]], "relaxed_in": "r²SCAN+rVV10", "starting_structure": "a measured one from the Crystallography Open Database"}, "values": {"sites": {"C1": {"Vzz_1e21_V_per_m2": 2.39, "asymmetry": 0.92}, "C2": {"Vzz_1e21_V_per_m2": 2.7, "asymmetry": 0.12}, "C3": {"Vzz_1e21_V_per_m2": 3.21, "asymmetry": 0.03}, "C4": {"Vzz_1e21_V_per_m2": 3.14, "asymmetry": 0.14}, "C5": {"Vzz_1e21_V_per_m2": 2.64, "asymmetry": 0.12}, "C6": {"Vzz_1e21_V_per_m2": 2.54, "asymmetry": 0.27}, "C7": {"Vzz_1e21_V_per_m2": -0.65, "asymmetry": 0.88}, "C8": {"Vzz_1e21_V_per_m2": 2.46, "asymmetry": 0.25}, "C9": {"Vzz_1e21_V_per_m2": 3.44, "asymmetry": 0.99}, "C10": {"Vzz_1e21_V_per_m2": -2.85, "asymmetry": 0.98}, "C11": {"Vzz_1e21_V_per_m2": -1.07, "asymmetry": 0.25}, "C12": {"Vzz_1e21_V_per_m2": 0.66, "asymmetry": 0.83}, "H1": {"Vzz_1e21_V_per_m2": 2.93, "asymmetry": 0.04, "isotope": "2H", "quadrupole_coupling_size_MHz": 0.202, "highest_NQR_line_MHz": 0.154}, "H2": {"Vzz_1e21_V_per_m2": 2.62, "asymmetry": 0.08, "isotope": "2H", "quadrupole_coupling_size_MHz": 0.181, "highest_NQR_line_MHz": 0.139}, "H3": {"Vzz_1e21_V_per_m2": 2.57, "asymmetry": 0.05, "isotope": "2H", "quadrupole_coupling_size_MHz": 0.178, "highest_NQR_line_MHz": 0.135}, "H4": {"Vzz_1e21_V_per_m2": 2.67, "asymmetry": 0.08, "isotope": "2H", "quadrupole_coupling_size_MHz": 0.185, "highest_NQR_line_MHz": 0.142}, "H5": {"Vzz_1e21_V_per_m2": 2.68, "asymmetry": 0.07, "isotope": "2H", "quadrupole_coupling_size_MHz": 0.185, "highest_NQR_line_MHz": 0.142}, "H6": {"Vzz_1e21_V_per_m2": 2.82, "asymmetry": 0.06, "isotope": "2H", "quadrupole_coupling_size_MHz": 0.195, "highest_NQR_line_MHz": 0.149}, "H7": {"Vzz_1e21_V_per_m2": 2.77, "asymmetry": 0.09, "isotope": "2H", "quadrupole_coupling_size_MHz": 0.191, "highest_NQR_line_MHz": 0.148}, "H8": {"Vzz_1e21_V_per_m2": 2.76, "asymmetry": 0.03, "isotope": "2H", "quadrupole_coupling_size_MHz": 0.191, "highest_NQR_line_MHz": 0.144}, "H9": {"Vzz_1e21_V_per_m2": 2.8, "asymmetry": 0.07, "isotope": "2H", "quadrupole_coupling_size_MHz": 0.194, "highest_NQR_line_MHz": 0.149}, "H10": {"Vzz_1e21_V_per_m2": 2.65, "asymmetry": 0.02, "isotope": "2H", "quadrupole_coupling_size_MHz": 0.183, "highest_NQR_line_MHz": 0.138}, "H11": {"Vzz_1e21_V_per_m2": 2.78, "asymmetry": 0.02, "isotope": "2H", "quadrupole_coupling_size_MHz": 0.192, "highest_NQR_line_MHz": 0.145}, "H12": {"Vzz_1e21_V_per_m2": 2.76, "asymmetry": 0.02, "isotope": "2H", "quadrupole_coupling_size_MHz": 0.191, "highest_NQR_line_MHz": 0.144}, "H13": {"Vzz_1e21_V_per_m2": 2.93, "asymmetry": 0.07, "isotope": "2H", "quadrupole_coupling_size_MHz": 0.202, "highest_NQR_line_MHz": 0.155}, "H14": {"Vzz_1e21_V_per_m2": 2.81, "asymmetry": 0.08, "isotope": "2H", "quadrupole_coupling_size_MHz": 0.194, "highest_NQR_line_MHz": 0.149}, "N1": {"Vzz_1e21_V_per_m2": -7.99, "asymmetry": 0.39, "isotope": "14N", "quadrupole_coupling_size_MHz": 3.95, "highest_NQR_line_MHz": 3.34}, "N2": {"Vzz_1e21_V_per_m2": -7.49, "asymmetry": 0.09, "isotope": "14N", "quadrupole_coupling_size_MHz": 3.7, "highest_NQR_line_MHz": 2.86}, "N3": {"Vzz_1e21_V_per_m2": -10.5, "asymmetry": 0.3, "isotope": "14N", "quadrupole_coupling_size_MHz": 5.2, "highest_NQR_line_MHz": 4.28}, "Cl": {"Vzz_1e21_V_per_m2": 34.0, "asymmetry": 0.08, "Vzz_axis": "towards a neighbouring C", "isotope": "35Cl", "quadrupole_coupling_size_MHz": 67.2, "highest_NQR_line_MHz": 33.6}}}, "ground_state": {"method": "r²SCAN+rVV10", "program": "dft", "energy_above_hull_meV_per_atom": 255, "magnetic_order": "none"}, "notes_on_the_results": {"notes": ["By Löwdin's projections, Cl's p orbital along the axis of Vzz holds 1.29 electrons, and the two across it 1.94 each on average. These counts move charge from anions to cations, so they compare only between sites with like neighbours, and to about 0.03 electron. In our tests such counts followed large changes of a gradient, but not always those of about 10%.", "Where the asymmetry is near 1, Vzz's sign and axis say little.", "The remaining notes are on the crystal's structure and ground state.", "Its volume ends 8% smaller than in the measured structure from which it began. The calculation leaves out thermal and zero-point expansion.", "In our tests on crystals of molecules, so narrow a gap in r²SCAN+rVV10 was typically 25 to 40% narrower than HSE06's, which may itself be too narrow."]}, "run_times": {"this_property": ["r²SCAN+rVV10 single point with electric field gradients (60 atoms, 72 k-points): 25 s on 16 vCPUs (AMD EPYC).", "r²SCAN+rVV10 single point (60 atoms, 72 k-points): 31 s on 16 vCPUs (AMD EPYC).", "Together these used 15 vCPU-minutes."]}}